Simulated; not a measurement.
{"formula": "VCo3", "space_group": "P6_3/mmc", "property": "a structure, formation energy and energy above competing phases from up to four learned potentials", "method": {"name": "a look by learned potentials, starting from the crystal as relaxed in r²SCAN", "program": "UPET 0.3.1; MACE 0.3.16; ASE 3.30", "run_in": "the learned potential PET-OMATPES", "as_run": ["Learned potentials relaxed the crystal again, with its symmetry kept, so the structure and all values here come from their relaxations and not from DFT's. They give no moments and no gap. This is PET-OMATPES's structure."], "in_general": "Up to four learned potentials, and not DFT, relax the crystal, its elements and its likeliest competing phases: PET-MAD 1.6 and PET-OMATPES, which learned r²SCAN, and PET-OMat and MACE-MPA-0, which learned PBE. The first that suits it gives the values. None has dispersion or tells magnetic orders apart. For nine in ten dense, nonmagnetic crystals, volume was within 1% of r²SCAN's, and energy above competing phases within 25 meV per atom. ASE relaxes each structure, and our own scripts compare their energies. A gas is taken as a solid, with a fixed correction to r²SCAN's gas in the potentials that learned that functional.", "caveats": ["In our tests against r²SCAN, PET-OMATPES's formation energies were typically 0.1 eV too low for each Co (with a scatter of 0.1)."]}, "notes": ["potential | learned from | space group | volume (Å³ per atom) | formation energy (eV per atom) | height above the lowest mixture (meV per atom) | height above the formula's lowest other listed structure (meV per atom)", "In our tests against r²SCAN, PET-OMATPES's formation energies were typically 0.1 eV too low for each Co (with a scatter of 0.1).", "Fixed settings of the potentials' relaxations of a crystal and its competing phases, unless a run says otherwise: BFGS moves the atoms and the cell together, in steps of up to 0.15 Å, until the forces are under 0.003 eV/Å or ten energies in a row lie within 0.04 meV per atom. It stops after 300 steps, or fewer in a cell of over 20 atoms, and has then settled only if its energy moved by under 2 meV per atom in the last fifth of those steps."], "values": {"volume_in_a_learned_potential_at_its_own_relaxed_structure_in_Å³_per_atom": 10.52, "formation_energy_in_a_learned_potential_at_its_own_relaxed_structures_in_eV_per_atom": -0.035, "energy_above_competing_phases_in_a_learned_potential_at_its_own_relaxed_structures_in_meV_per_atom": 43}, "structure": {"cell": {"a": 4.978, "c": 12.136}, "sites": [["V", "2b", 0, 0, 0.25], ["V", "4f", "1/3", "2/3", 0.089], ["Co", "6h", 0.5042, 0.0084, 0.25], ["Co", "12k", 0.1664, 0.3328, 0.5827]], "relaxed_in": "r²SCAN", "starting_structure": "a calculated one from the Materials Project"}, "notes_on_the_results": {"notes": ["Learned potentials relaxed the crystal again, with its symmetry kept, so the structure and all values here come from their relaxations and not from DFT's. They give no moments and no gap. This is PET-OMATPES's structure.", "Relaxed VCo₃: space group P6_3/mmc, 24 atoms in the primitive cell, 10.52 Å³ per atom, 8.99 g/cm³", "{\"group\": \"P6_3/mmc\", \"cell\": {\"a\": 4.922, \"c\": 12.036}, \"sites\": [[\"V\", \"2b\", 0, 0, 0.25], [\"V\", \"4f\", \"1/3\", \"2/3\", 0.0878], [\"Co\", \"6h\", 0.5044, 0.0088, 0.25], [\"Co\", \"12k\", 0.1666, 0.3332, 0.5828]]}", "Neighbours: V1 has 12 Co at 2.46 Å [anticuboctahedron]. V2 has 12 Co (3 at 2.44, 6 at 2.46 and 3 at 2.50 Å) [cuboctahedron]. Co1 has 8 Co (2 at 2.40, 4 at 2.45 and 2 at 2.53 Å) and 4 V (2 at 2.44 and 2 at 2.46 Å) [anticuboctahedron]. Co2 has 8 Co (4 at 2.45 and 4 at 2.46 Å) and 4 V (3 at 2.46 and 1 at 2.50 Å) [cuboctahedron]. The shortest V–V distance is 3.45 Å.", "PET-OMATPES | r²SCAN | P6_3/mmc | 10.52 | −0.035 | 43 | 1", "PET-OMat | PBE | P6_3/mmc | 10.88 | −0.176 | −129 | 6", "MACE-MPA-0 | PBE | P6_3/mmc | 10.96 | −0.166 | −96 | 2", "Each potential's energies are on its own scale. It relaxed the elements too, and the listed phases that were likeliest to compete: 3 compounds of other formulas and 3 other structures of this formula. In PET-OMATPES the energy above these competing phases is 43 meV per atom, which is the height above the mixture. The crystal lies within 5 meV per atom of the lowest other listed structure in that potential, which counts as a tie.", "PET-MAD is left out, since it learned from calculations without spin. Given the above, the following numbers count as no result, and can be far off. PET-MAD gave a volume of 10.53 Å³ per atom, a formation energy of −0.389 eV per atom, a height of −232 meV per atom above the lowest mixture and a height of −2 meV per atom above the formula's lowest other listed structure.", "In PET-OMATPES and PET-OMat, the lowest mixture is 50% elemental Co (space group P6_3/mmc) and 50% VCo (from the Materials Project, space group Pm-3m), by atoms. In MACE-MPA-0 and PET-MAD, it is 50% elemental Co (space group P6_3/mmc) and 50% VCo (structure by analogy, space group P4/mmm, relaxed from Pm-3m), by atoms. In PET-OMATPES and MACE-MPA-0, the formula's lowest other listed structure is VCo₃ (from the Materials Project, space group Pm-3m). In PET-OMat, it is VCo₃ (from the Materials Project, space group P6_3/mmc). In PET-MAD, it is VCo₃ (structure by analogy, space group R-3m).", "Relaxing the crystal took 9 steps in PET-OMATPES (from PET-OMat's result), 9 steps in PET-OMat and 5 steps in MACE-MPA-0."]}, "run_times": {"this_calculation": ["The learned potentials MACE-MPA-0, PET-MAD, PET-OMat and PET-OMATPES, relaxation in each, 11 runs: from 15 s (2 atoms) to 40 s (8 atoms) on 4 vCPUs, summing to 4.5 min."]}}